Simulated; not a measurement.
{"formula": "Ti4WCo5", "space_group": "P4/mmm", "property": "magnetic ground state among collinear orders", "method": {"name": "r²SCAN", "program": "dft", "known_error": "On metals of V to Ni other than oxides and halides in our tests, it told rightly whether a magnet has a net moment or is an antiferromagnet in 82 of 96, made strong magnets' net moments 14% too large on average, and gave moments to 13 of 22 that have no magnetic order. Its competing phases and elements may have used any of our builds. Put on one zero, their energies agreed within 0.13 meV per atom in nine of ten, but about one magnetic run in fifty ended in another state."}, "notes": ["The moments are spins alone, and a site's is that within a sphere whose radius is about 0.4 of its atom's shortest bond.", "A label such as Ti1 counts that element's sites, in the structure's order.", "The values with spin–orbit coupling rest on a further run, with no atom moved and the spins started along c. All the others leave it out.", "The polarisation is averaged over about 0.1 eV.", "Moments that are too large can reverse the polarisation's sign, as they do in iron.", "r²SCAN puts the magnetic metals Cr, Fe and Co too low in energy beside many of their compounds, so one that has been made can seem unstable, most of all where that element is among its competing phases.", "In our tests r²SCAN made most magnetic metals' net moments too large, a few by over half. A weak moment can be several times too large, and even a large one may not be real."], "caution": "Some of these results are doubtful; see the notes after them.", "structure": {"cell": {"a": 2.993, "c": 14.928}, "sites": [["Ti", "2g", 0, 0, 0.2008], ["Ti", "2g", 0, 0, 0.4001], ["W", "1a", 0, 0, 0], ["Co", "1d", 0.5, 0.5, 0.5], ["Co", "2h", 0.5, 0.5, 0.1002], ["Co", "2h", 0.5, 0.5, 0.299]], "relaxed_in": "r²SCAN", "starting_structure": "a calculated one from the Alexandria database"}, "values": {"magnetic_order": "ferromagnetic", "kind_of_order_is_decided_in_this_method": true, "net_moment_μB_per_formula_unit": 6.15, "magnetisation_T": 0.54, "site_moments_μB": {"Ti1": -0.16, "Ti2": -0.27, "W": 0.34, "Co1": 1.43, "Co2": 1.66, "Co3": 1.4}, "spin_polarisation_at_fermi_level_percent": 58, "with_spin_orbit": {"sizes_of_spin_moments_μB": {"Ti": {"from": 0.16, "to": 0.26}, "W": 0.35, "Co": {"from": 1.39, "to": 1.65}}, "net_spin_moment_μB_per_formula_unit": 6.16}, "without_it_on_the_same_k_points": {"sizes_of_spin_moments_μB": {"Ti": {"from": 0.16, "to": 0.26}, "W": 0.35, "Co": {"from": 1.4, "to": 1.66}}, "net_spin_moment_μB_per_formula_unit": 6.19}, "list_of_orders": [{"order": "parallel spins", "energy_meV_per_magnetic_atom": 0}, {"order": "spins opposed in all of the Co2–Co3 pairs at 2.97 Å, none of the Co2–Co2 pairs at 2.99 Å, none of the Co1–Co1 pairs at 2.99 Å and none of the Co1–Co3 pairs at 3.00 Å", "energy_meV_per_magnetic_atom": 13.0}, {"order": "spins opposed in none of the Co2–Co3 pairs at 2.97 Å, 1/5 of the Co2–Co2 pairs at 2.99 Å, none of the Co1–Co1 pairs at 2.99 Å and none of the Co1–Co3 pairs at 3.00 Å", "energy_meV_per_magnetic_atom": 27}]}, "ground_state": {"method": "r²SCAN", "program": "dft", "energy_above_hull_meV_per_atom": 37}, "notes_on_the_results": {"notes": ["By their coarse meshes of k-points, the list's energies can be several meV off.", "The opposed moments on Ti are too small to count in the order's name, and over 0.5 μB they would make it ferrimagnetic.", "This is the lowest state found from 28 collinear starts. The list's distances and energies, per Co, are from rougher runs with fewer k-points, on the structure relaxed from parallel spins. With the two compared states relaxed and with the full k-points, the best other state lies 11.0 meV per Co higher. The list leaves out further states, from +35 up."]}}